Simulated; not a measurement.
{"formula": "Mo", "space_group": "Im-3m", "property": "barrier to an atom's migration", "of": {"atom": "Mo", "mechanism": "vacancy", "path": "the easiest"}, "method": {"name": "r²SCAN in a supercell, on paths from nudged elastic bands in the learned potential PET-MAD", "program": "The DFT code, with UPET 0.3.1 and ASE 3.30 for the paths", "known_error": "For vacancies in eight pure metals in our tests, plain r²SCAN missed measured barriers by 0.12 eV on average."}, "notes": ["The barrier is the least energy, above the lowest form of one isolated vacancy, at which the hops that were found join into an endless path. The energy to make the vacancy, its binding to other defects, and zero-point motion are left out.", "The supercell has 54 atoms and repeats every 9.5 Å, with the crystal's lattice held. The vacancy is neutral, since the crystal is a metal.", "The potential's own values and the size corrections come from structures that the learned potential PET-MAD relaxed and DFT didn't. The potential was trained on r²SCAN.", "Each energy has its own size correction, for the strain between the defect and its periodic copies, which the potential finds in a cell of 216 atoms.", "Fixed settings of the search for hops, unless a run says otherwise: BFGS relaxes the defect's forms to 0.015 eV/Å or for 150 steps, whichever comes first. A band starts with 5 to 9 images between its ends, and has springs of 1 eV/Å² and the improved tangent. FIRE moves it to 0.3 eV/Å or for 25 steps, and then, with its top image climbing and looser limits for the others, to 0.04 eV/Å or for 80 steps. A band that passes a resting place is split there. A top image that hasn't settled is then moved on its own, by BFGS. A hop is given up if its ends relax to other places, if over 0.12 eV/Å is left on its top image, or if an atom jumps over 2.2 Å between images. In a larger cell BFGS relaxes each form and saddle to 0.01 eV/Å or for 110 steps, with a saddle kept from moving along its band. Any band still running 120 minutes into the search is stopped, and so is any relaxation at 180 minutes.", "Fixed settings of DFT's correction of a hop: it takes up to 10 quasi-Newton steps, which start from the potential's force constants and move no atom over 0.2 Å. They end once the next is predicted to change the energy by under 0.02 eV, or 0.06 after the last that is allowed, and that change is added. A saddle whose first forces reach 0.15 eV/Å (rms) is also tested by a step off it."], "caution": "Some of these results are doubtful; see the notes after them.", "values": {"barrier_eV": 1.38, "path_crosses_the_crystal": "in all three directions", "hops_calculated_in_DFT": [{"between": "two Mo sites", "length_Å": 2.73, "direction": "along ⟨111⟩", "saddle_above_the_lowest_form_eV": 1.38}], "neighbours_of_the_moving_atom": {"at_the_limiting_saddle": "6 Mo at 2.66 to 2.71 Å", "nearest_other_atom_there": "Mo at 3.21 Å", "nearest_Mo_there_had_they_not_moved": "2.58 to 2.68 Å", "nearest_Mo_when_it_is_on_its_lattice_site": "14 at 2.73 to 3.15 Å"}, "size_correction_in_the_barrier_eV": 0.0, "by_the_learned_potential_alone": {"barrier_eV": 1.22, "energies_along_the_limiting_hop_without_size_correction_eV": [0.0, 0.53, 1.16, 1.22, 1.18, 0.53, 0.0], "limiting_hop_bows_by_Å": 0.0}}, "structure": {"cell": {"a": 3.151}, "sites": [["Mo", "2a", 0, 0, 0]], "relaxed_in": "r²SCAN", "starting_structure": "a measured one from the Crystallography Open Database"}, "ground_state": {"method": "r²SCAN", "program": "dft", "energy_above_hull_meV_per_atom": 0, "magnetic_order": "none"}, "notes_on_the_results": {"notes": ["On the potential's vacancy and saddle, r²SCAN found forces of 0.16 eV/Å (rms). Relaxing them in r²SCAN moved atoms by up to 0.30 Å. That took 1 step for the vacancy and 3 steps for the saddle.", "In the supercell the potential has 1.22 eV for the saddle that limits its own easiest path, and on the same structures, with no atom moved, a second potential, PET-OMat, has 1.13 eV.", "The search follows a limited number of forms and hops, and can miss a lower path. Of 2 candidate hops, 1 was followed to a saddle."]}, "run_times": {"this_property": ["The learned potential PET-MAD, relaxations and nudged elastic bands for a vacancy's hops (53 atoms, at least 1 path, minima and saddles relaxed again with 215 atoms): 51 s on 16 vCPUs (AMD EPYC).", "The learned potential PET-MAD, finite-difference Hessian to precondition DFT's steps, 2 runs (53 atoms): 37 to 40 s each on 4 vCPUs (AMD EPYC).", "r²SCAN single point, 6 runs (53 atoms, 54 k-points): 21 s to 5.8 min each on 16 vCPUs (Intel Xeon), summing to 13 min.", "Together these used 3.8 vCPU-hours."]}}